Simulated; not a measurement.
{"formula": "La4Sb2AsN2", "space_group": "C2/m", "property": "relaxed structure and formation energy", "method": {"name": "r²SCAN+rVV10", "program": "dft", "known_error": "On compounds with a large volume per atom in our tests, it missed measured formation enthalpies by 0.06 eV per atom and volumes by 1.7% on average. Its competing phases and elements may have used any of our builds. Put on one zero, their energies agreed within 0.13 meV per atom in nine of ten, but about one magnetic run in fifty ended in another state."}, "notes": ["A learned potential took the relaxation's first steps, and DFT finished it. No distortion of lower symmetry was looked for, except any that an order of spins or orbitals brings, so the crystal may be unstable against one.", "The values with spin–orbit coupling rest on a further run, with no atom moved. All the others leave it out.", "The hull is built from a list of measured and predicted phases of these elements, in the same method. Most of those were relaxed by a learned potential and then loosely by DFT, which in a few left the potential's cell as it was.", "The states at the Fermi level are averaged over about 0.1 eV.", "A label such as La1 counts that element's sites, in the structure's order.", "Our list of phases has no other structure of this formula, so none was compared."], "values": {"formation_energy_eV_per_atom": -1.426, "energy_above_hull_meV_per_atom": 60, "cohesive_energy_eV_per_atom": 5.33, "band_gap_eV": 0.0, "states_at_fermi_level_per_eV_per_atom": 0.34, "unenhanced_sommerfeld_coefficient_mJ_per_K2_per_mol_of_atoms": 0.8, "density_g_per_cm3": 5.53, "volume_Å3_per_atom": 30.12, "magnetic_order": "none", "formation_energy_with_spin_orbit_eV_per_atom": -1.43, "band_gap_with_spin_orbit_eV": 0.0, "states_at_fermi_level_with_spin_orbit_per_eV_per_atom": 0.32, "dimensions_of_bonding": 3, "is_polar": false, "nearest_neighbours_Å": {"La–N": 2.25, "Sb–Sb": 2.77, "La–As": 3.0}, "neighbours": {"La1": "3 N (1 at 2.33 and 2 at 2.44 Å), 1 As at 3.22 Å, 2 Sb at 3.54 Å and 5 La (2 at 3.64, 1 at 3.85 and 2 at 3.86 Å)", "La2": "1 N at 2.25 Å, 2 As at 3.00 Å, 4 Sb (2 at 3.48 and 2 at 3.57 Å) and 3 La (1 at 3.85 and 2 at 3.86 Å)", "Sb": "1 Sb at 2.77 Å and 6 La (2 at 3.48, 2 at 3.54 and 2 at 3.57 Å)", "As": "6 La (4 at 3.00 and 2 at 3.22 Å) [AsLa₆ octahedron, angles 77 to 103°]", "N": "4 La (1 at 2.25, 1 at 2.33 and 2 at 2.44 Å)"}, "lowest_mixture_of_other_formulas": [{"formula": "La2SbN", "space_group": "P4/nmm", "share_of_atoms": 0.593, "formation_energy_eV_per_atom": -1.608, "structure_is_by_analogy": true}, {"formula": "LaAs", "space_group": "Fm-3m", "share_of_atoms": 0.222, "formation_energy_eV_per_atom": -1.834, "structure_is_from": "the Materials Project"}, {"formula": "LaN2", "space_group": "C2/c", "share_of_atoms": 0.111, "formation_energy_eV_per_atom": -1.128, "structure_is_from": "OQMD"}, {"formula": "Sb", "share_of_atoms": 0.074}], "energy_above_that_mixture_meV_per_atom": 60}, "structure": {"cell": {"a": 16.325, "b": 4.251, "c": 9.034, "beta": 120.17}, "sites": [["La", "4i", 0.224, 0, 0.1351], ["La", "4i", 0.4786, 0, 0.2122], ["Sb", "4i", 0.0966, 0, 0.5615], ["As", "2a", 0, 0, 0], ["N", "4i", 0.3228, 0, 0.0175]], "relaxed_in": "r²SCAN+rVV10", "before_relaxation": {"source": "a calculated one from the Alexandria database", "space_group": "C2/m", "cell": {"a": 16.522, "b": 4.218, "c": 9.226, "beta": 120.31}, "sites": [["La", "4i", 0.2241, 0, 0.1322], ["La", "4i", 0.4776, 0, 0.2102], ["Sb", "4i", 0.0959, 0, 0.5568], ["As", "2a", 0, 0, 0], ["N", "4i", 0.3227, 0, 0.019]]}}, "notes_on_the_results": {"notes": ["Through its 1 As and 3 N, La1 shares edges with 4 La, and corners with 6 La (La–N/As–La 103 to 180°). Through its 2 As and 1 N, La2 shares edges with 3 La, and corners with 7 La (La–N/As–La 90 to 180°). That count leaves out Sb.", "The formation energy is relative to double hcp La, rhombohedral Sb, grey As and N₂ molecules.", "No lower state came from starting with parallel spins."]}, "run_times": {"relaxation_and_ground_state": ["The learned potential PET-MAD, first guess at the structure, which DFT may not use (9 atoms): 9 s on 4 vCPUs (Intel Xeon).", "r²SCAN+rVV10 single point, 2 runs (9 atoms): 20 s (40 k-points, spin-polarised) and 21 s (120 k-points, light settings) on 4 vCPUs (AMD EPYC).", "r²SCAN+rVV10 single point, 3 runs (9 atoms): from 9 s (120 k-points, spin-polarised, light settings) to 13 s (360 k-points) on 16 vCPUs (AMD EPYC), summing to 33 s.", "r²SCAN+rVV10 relaxation, 2 runs (9 atoms): 18 s (144 k-points, 7 steps) and 30 s (360 k-points, 5 steps) on 16 vCPUs.", "r²SCAN+rVV10 single point with band energies (9 atoms, 189 k-points, bands at 239 k-points): 21 s on 16 vCPUs (AMD EPYC).", "r²SCAN+rVV10 single point with density of states (9 atoms, 96 k-points, 768-point k-mesh for the density of states): 12 s on 16 vCPUs (AMD EPYC).", "r²SCAN+rVV10+SOC single point with density of states (9 atoms, 96 k-points, 768-point k-mesh for the density of states): 62 s on 16 vCPUs (AMD EPYC).", "Together these used 50 vCPU-minutes."]}}